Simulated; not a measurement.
{"formula": "Ca2YW2O8(AsO4)", "space_group": "I4_1/a", "property": "infrared spectrum", "method": {"name": "r²SCAN, from the harmonic vibrations at Γ and the Born charges", "program": "dft", "known_error": "In our tests of r²SCAN on 200 measured infrared and Raman lines of 41 crystals, half of the frequencies were within 1.6% and nine in ten within 7%, soft ones worst, but no intensity was compared with a measurement."}, "notes": ["By symmetry, the optical modes are 11Ag + 13Bg + 15Eg, seen in Raman spectra alone; 12Au + 14Eu, seen in infrared spectra alone; and 11Bu, seen in neither.", "Only a few kinds of bond are examined in naming a mode's motion, so it may also stretch others.", "The lines are at their harmonic, transverse frequencies. Stability away from Γ wasn't calculated. Intensities are areas, averaged over directions and for a mole of the formula as it's written. A relative one has the largest as 100, and is null where symmetry forbids the line. Brackets give the direction of the field that is absorbed. Only the main shares of the kinetic energy are given.", "The values leave out spin–orbit coupling.", "The remaining notes are on the crystal's structure and ground state.", "In a wide-gap oxide of Ti, V, Nb, Ta, Mo or W, the gap in r²SCAN is typically 0 to 15% below the measured edge of absorption, by our tests."], "values": {"infrared_active_lines": 26, "strongest_line_cm-1": 730, "its_intensity_km_per_mol": 3552, "total_intensity_km_per_mol": 13276, "highest_polar_longitudinal_frequency_cm-1": 938, "lines": [{"frequency_cm-1": 40, "symmetry": "Eu (⊥ c)", "relative_intensity": 1, "raman_active": false, "kinetic_energy": "W 61%, O 19%"}, {"frequency_cm-1": 49, "symmetry": "Eg", "relative_intensity": null, "raman_active": true, "kinetic_energy": "O 29%, W 26%, Y 21%"}, {"frequency_cm-1": 74, "symmetry": "Ag", "relative_intensity": null, "raman_active": true, "kinetic_energy": "W 70%, O 24%"}, {"frequency_cm-1": 75, "symmetry": "Bg", "relative_intensity": null, "raman_active": true, "kinetic_energy": "W 67%, O 18%"}, {"frequency_cm-1": 85, "symmetry": "Bu", "relative_intensity": null, "raman_active": false, "kinetic_energy": "W 80%, O 19%"}, {"frequency_cm-1": 93, "symmetry": "Eg", "relative_intensity": null, "raman_active": true, "kinetic_energy": "W 76%, O 15%"}, {"frequency_cm-1": 109, "symmetry": "Eu (⊥ c)", "relative_intensity": 1, "raman_active": false, "kinetic_energy": "O 39%, Y 19%, W 17%"}, {"frequency_cm-1": 135, "symmetry": "Eg", "relative_intensity": null, "raman_active": true, "kinetic_energy": "W 37%, O 25%, Ca 19%"}, {"frequency_cm-1": 137, "symmetry": "Bg", "relative_intensity": null, "raman_active": true, "kinetic_energy": "As 26%, O 24%, Ca 22%"}, {"frequency_cm-1": 144, "symmetry": "Au (∥ c)", "relative_intensity": 0, "raman_active": false, "kinetic_energy": "W 40%, O 21%, As 19%"}, {"frequency_cm-1": 153, "symmetry": "Bu", "relative_intensity": null, "raman_active": false, "kinetic_energy": "Ca 52%, O 47%"}, {"frequency_cm-1": 167, "symmetry": "Eu (⊥ c)", "relative_intensity": 5, "raman_active": false, "kinetic_energy": "O 53%, Ca 34%"}, {"frequency_cm-1": 173, "symmetry": "Au (∥ c)", "relative_intensity": 9, "raman_active": false, "kinetic_energy": "Ca 39%, As 32%, O 17%"}, {"frequency_cm-1": 183, "symmetry": "Eg", "relative_intensity": null, "raman_active": true, "kinetic_energy": "O 38%, Ca 37%"}, {"frequency_cm-1": 186, "symmetry": "Ag", "relative_intensity": null, "raman_active": true, "kinetic_energy": "Ca 43%, O 42%, W 16%"}, {"frequency_cm-1": 187, "symmetry": "Eg", "relative_intensity": null, "raman_active": true, "kinetic_energy": "Ca 45%, O 34%"}, {"frequency_cm-1": 187, "symmetry": "Eu (⊥ c)", "relative_intensity": 29, "raman_active": false, "kinetic_energy": "O 44%, Ca 29%, Y 18%"}, {"frequency_cm-1": 194, "symmetry": "Bg", "relative_intensity": null, "raman_active": true, "kinetic_energy": "As 37%, Y 36%, O 18%"}, {"frequency_cm-1": 200, "symmetry": "Eu (⊥ c)", "relative_intensity": 0, "raman_active": false, "kinetic_energy": "O 43%, Y 36%"}, {"frequency_cm-1": 206, "symmetry": "Eg", "relative_intensity": null, "raman_active": true, "kinetic_energy": "O 37%, Y 36%, Ca 21%"}, {"frequency_cm-1": 215, "symmetry": "Au (∥ c)", "relative_intensity": 1, "raman_active": false, "kinetic_energy": "Y 57%, Ca 32%"}, {"frequency_cm-1": 222, "symmetry": "Bg", "relative_intensity": null, "raman_active": true, "kinetic_energy": "Ca 63%, Y 25%"}, {"frequency_cm-1": 226, "symmetry": "Eu (⊥ c)", "relative_intensity": 7, "raman_active": false, "kinetic_energy": "O 65%, Ca 18%"}, {"frequency_cm-1": 234, "symmetry": "Ag", "relative_intensity": null, "raman_active": true, "kinetic_energy": "O 51%, Ca 48%"}, {"frequency_cm-1": 239, "symmetry": "Bu", "relative_intensity": null, "raman_active": false, "kinetic_energy": "O 58%, Ca 35%"}, {"frequency_cm-1": 247, "symmetry": "Bg", "relative_intensity": null, "raman_active": true, "kinetic_energy": "O 95%"}, {"frequency_cm-1": 249, "symmetry": "Eu (⊥ c)", "relative_intensity": 6, "raman_active": false, "kinetic_energy": "Ca 61%, O 21%"}, {"frequency_cm-1": 249, "symmetry": "Eg", "relative_intensity": null, "raman_active": true, "kinetic_energy": "Ca 50%, O 35%"}, {"frequency_cm-1": 253, "symmetry": "Ag", "relative_intensity": null, "raman_active": true, "kinetic_energy": "O 100%"}, {"frequency_cm-1": 257, "symmetry": "Eg", "relative_intensity": null, "raman_active": true, "kinetic_energy": "O 76%"}, {"frequency_cm-1": 284, "symmetry": "Au (∥ c)", "relative_intensity": 5, "raman_active": false, "kinetic_energy": "O 96%"}, {"frequency_cm-1": 294, "symmetry": "Bu", "relative_intensity": null, "raman_active": false, "kinetic_energy": "O 99%"}, {"frequency_cm-1": 295, "symmetry": "Eu (⊥ c)", "relative_intensity": 1, "raman_active": false, "kinetic_energy": "O 66%, W 16%"}, {"frequency_cm-1": 295, "symmetry": "Au (∥ c)", "relative_intensity": 20, "raman_active": false, "kinetic_energy": "O 86%"}, {"frequency_cm-1": 325, "symmetry": "Eg", "relative_intensity": null, "raman_active": true, "kinetic_energy": "O 82%"}, {"frequency_cm-1": 336, "symmetry": "Eu (⊥ c)", "relative_intensity": 27, "raman_active": false, "kinetic_energy": "O 88%"}, {"frequency_cm-1": 348, "symmetry": "Bg", "relative_intensity": null, "raman_active": true, "kinetic_energy": "O 89%"}, {"frequency_cm-1": 356, "symmetry": "Ag", "relative_intensity": null, "raman_active": true, "kinetic_energy": "O 100%"}, {"frequency_cm-1": 357, "symmetry": "Bu", "relative_intensity": null, "raman_active": false, "kinetic_energy": "O 95%"}, {"frequency_cm-1": 361, "symmetry": "Au (∥ c)", "relative_intensity": 0, "raman_active": false, "kinetic_energy": "O 96%"}, {"frequency_cm-1": 369, "symmetry": "Bg", "relative_intensity": null, "raman_active": true, "kinetic_energy": "O 99%"}, {"frequency_cm-1": 370, "symmetry": "Eg", "relative_intensity": null, "raman_active": true, "kinetic_energy": "O 88%"}, {"frequency_cm-1": 376, "symmetry": "Ag", "relative_intensity": null, "raman_active": true, "kinetic_energy": "O 99%"}, {"frequency_cm-1": 387, "symmetry": "Bg", "relative_intensity": null, "raman_active": true, "kinetic_energy": "O 96%"}, {"frequency_cm-1": 393, "symmetry": "Bu", "relative_intensity": null, "raman_active": false, "kinetic_energy": "O 97%"}, {"frequency_cm-1": 409, "symmetry": "Eu (⊥ c)", "relative_intensity": 13, "raman_active": false, "kinetic_energy": "O 90%"}, {"frequency_cm-1": 413, "symmetry": "Ag", "relative_intensity": null, "raman_active": true, "kinetic_energy": "O 97%"}, {"frequency_cm-1": 417, "symmetry": "Eg", "relative_intensity": null, "raman_active": true, "kinetic_energy": "O 89%"}, {"frequency_cm-1": 423, "symmetry": "Au (∥ c)", "relative_intensity": 2, "raman_active": false, "kinetic_energy": "O 98%"}, {"frequency_cm-1": 431, "symmetry": "Eu (⊥ c)", "relative_intensity": 0, "raman_active": false, "kinetic_energy": "O 90%"}, {"frequency_cm-1": 432, "symmetry": "Bu", "relative_intensity": null, "raman_active": false, "kinetic_energy": "O 96%"}, {"frequency_cm-1": 436, "symmetry": "Eg", "relative_intensity": null, "raman_active": true, "kinetic_energy": "O 92%"}, {"frequency_cm-1": 454, "symmetry": "Bg", "relative_intensity": null, "raman_active": true, "kinetic_energy": "O 97%"}, {"frequency_cm-1": 458, "symmetry": "Au (∥ c)", "relative_intensity": 0, "raman_active": false, "kinetic_energy": "O 96%"}, {"frequency_cm-1": 480, "symmetry": "Ag", "relative_intensity": null, "raman_active": true, "kinetic_energy": "O 99%"}, {"frequency_cm-1": 489, "symmetry": "Bu", "relative_intensity": null, "raman_active": false, "kinetic_energy": "O 99%"}, {"frequency_cm-1": 495, "symmetry": "Au (∥ c)", "relative_intensity": 15, "raman_active": false, "kinetic_energy": "O 87%"}, {"frequency_cm-1": 524, "symmetry": "Bg", "relative_intensity": null, "raman_active": true, "kinetic_energy": "O 87%"}, {"frequency_cm-1": 730, "symmetry": "Eg", "relative_intensity": null, "raman_active": true, "kinetic_energy": "O 86%", "motion": "stretches W–O"}, {"frequency_cm-1": 730, "symmetry": "Eu (⊥ c)", "relative_intensity": 100, "raman_active": false, "kinetic_energy": "O 86%", "motion": "stretches W–O"}, {"frequency_cm-1": 763, "symmetry": "Au (∥ c)", "relative_intensity": 49, "raman_active": false, "kinetic_energy": "O 86%", "motion": "stretches As–O"}, {"frequency_cm-1": 781, "symmetry": "Eu (⊥ c)", "relative_intensity": 27, "raman_active": false, "kinetic_energy": "O 84%", "motion": "stretches As–O"}, {"frequency_cm-1": 782, "symmetry": "Eg", "relative_intensity": null, "raman_active": true, "kinetic_energy": "O 85%", "motion": "stretches As–O"}, {"frequency_cm-1": 791, "symmetry": "Bg", "relative_intensity": null, "raman_active": true, "kinetic_energy": "O 83%, As 15%", "motion": "stretches As–O"}, {"frequency_cm-1": 796, "symmetry": "Bu", "relative_intensity": null, "raman_active": false, "kinetic_energy": "O 100%", "motion": "stretches As–O"}, {"frequency_cm-1": 796, "symmetry": "Ag", "relative_intensity": null, "raman_active": true, "kinetic_energy": "O 100%", "motion": "stretches As–O"}, {"frequency_cm-1": 802, "symmetry": "Au (∥ c)", "relative_intensity": 10, "raman_active": false, "kinetic_energy": "O 89%", "motion": "stretches W–O"}, {"frequency_cm-1": 812, "symmetry": "Eg", "relative_intensity": null, "raman_active": true, "kinetic_energy": "O 88%", "motion": "stretches W–O"}, {"frequency_cm-1": 820, "symmetry": "Eu (⊥ c)", "relative_intensity": 40, "raman_active": false, "kinetic_energy": "O 88%", "motion": "stretches W–O"}, {"frequency_cm-1": 846, "symmetry": "Ag", "relative_intensity": null, "raman_active": true, "kinetic_energy": "O 91%", "motion": "stretches W–O"}, {"frequency_cm-1": 854, "symmetry": "Bg", "relative_intensity": null, "raman_active": true, "kinetic_energy": "O 88%", "motion": "stretches W–O"}, {"frequency_cm-1": 857, "symmetry": "Bu", "relative_intensity": null, "raman_active": false, "kinetic_energy": "O 93%", "motion": "stretches W–O"}, {"frequency_cm-1": 927, "symmetry": "Au (∥ c)", "relative_intensity": 4, "raman_active": false, "kinetic_energy": "O 98%", "motion": "stretches W–O"}, {"frequency_cm-1": 928, "symmetry": "Ag", "relative_intensity": null, "raman_active": true, "kinetic_energy": "O 98%", "motion": "stretches W–O"}, {"frequency_cm-1": 928, "symmetry": "Bg", "relative_intensity": null, "raman_active": true, "kinetic_energy": "O 98%", "motion": "stretches W–O"}, {"frequency_cm-1": 938, "symmetry": "Bu", "relative_intensity": null, "raman_active": false, "kinetic_energy": "O 96%", "motion": "stretches W–O"}]}, "structure": {"origin_choice": 2, "cell": {"a": 5.144, "c": 33.953}, "sites": [["Ca", "8e", 0, 0.25, 0.4591], ["Y", "4a", 0, 0.25, 0.125], ["W", "8e", 0, 0.25, 0.2978], ["As", "4b", 0, 0.25, 0.625], ["O", "16f", 0.1345, 0.0089, 0.2665], ["O", "16f", 0.1592, 0.474, 0.071], ["O", "16f", 0.1852, 0.0427, 0.5976]], "relaxed_in": "r²SCAN", "starting_structure": "a measured one from the Crystallography Open Database"}, "ground_state": {"method": "r²SCAN", "program": "dft", "energy_above_hull_meV_per_atom": 0, "magnetic_order": "none"}, "notes_on_the_results": {"notes": ["The Born charges, as means over directions and each element's atoms, are 2.79 for Ca, 4.10 for Y, 4.97 for W, 3.77 for As and −1.95 for O. A line's dipole needn't follow from the mean Born charges, since their principal values run from −3.55 to −0.96 for O."]}, "run_times": {"this_property": ["r²SCAN DFPT Γ-point phonons, permittivity and Born charges with their ground state (36 atoms, 25 k-points, further k-points of its own for the field's response): 1.8 min on 16 vCPUs (AMD EPYC)."]}}